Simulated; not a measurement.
{"formula": "Na8SnSb4", "space_group": "Fd-3m", "property": "vacancy", "of": {"defect": "Sn vacancy", "ends_as": "Sb on Sn's site beside a vacancy of Sb", "charge": 0}, "method": {"name": "r²SCAN+rVV10 supercell, relaxed in a fixed cell", "program": "dft", "known_error": "In 25 pure metals the vacancy's energy was 0.3 eV from the measured one on average and up to 1.1 eV off, and five vacancies other than O's in compounds with a gap were 0.2 to 1.1 eV too low; no alloy or metallic compound was checked, and of magnetic compounds only two oxides, whose O vacancies were 0.3 and 0.9 eV too high."}, "notes": ["It is in a supercell of 78 atoms that repeats every 10.4 Å.", "In the compound the chemical potential of Sn is at most its element's, and wherever it is lower, the vacancy costs less by as much.", "This functional tends to spread electrons that may really be localised, with a distortion and a deep level, and no starting structure was made to localise a single one.", "Only the neutral defect was calculated, though in a crystal with a gap a charged one may cost less.", "The values leave out spin–orbit coupling.", "The remaining notes are on the crystal's structure and ground state.", "With spin–orbit coupling a gap in r²SCAN+rVV10 is usually too narrow, so it needn't be nearer the real one than the gap without."], "caution": "The crystal's structure or ground state is in some doubt; see the notes after the results.", "structure": {"origin_choice": 2, "cell": {"a": 14.717}, "sites": [["Na", "16c", 0, 0, 0], ["Na", "48f", 0.3963, 0.125, 0.125], ["Sn", "8a", 0.125, 0.125, 0.125], ["Sb", "32e", 0.2366, 0.2366, 0.2366]], "relaxed_in": "r²SCAN+rVV10", "starting_structure": "a measured one from the Crystallography Open Database"}, "values": {"formation_energy_with_its_atom_put_in_its_element_eV": 1.68, "the_same_with_no_atom_moved_eV": 3.06, "element_as": "grey Sn (space group Fd-3m)", "change_of_net_moment_muB": null}, "ground_state": {"method": "r²SCAN+rVV10", "program": "dft", "energy_above_hull_meV_per_atom": 0, "magnetic_order": "none"}, "notes_on_the_results": {"notes": ["Relaxing moves the nearest atoms: 4 Sb by up to 2.61 Å inwards; 4 Na by between 0.17 Å inwards and 0.06 Å outwards. One Sb atom moves into the empty site and leaves its own, so the defect is an antisite beside a vacancy of Sb. The distances that shorten by 0.4 Å or more, to under 3.6 Å, are 3 Sb–Sb from 4.65 to 2.93 Å and 1 Na–Sb from 6.03 to 3.26 Å.", "It has a moment of 0.27 μB. This cell's electrons don't divide between the spins in whole numbers, as a lone defect's would, so its moment is unsure. The crystal's gap in r²SCAN+rVV10 is 0.46 eV, and the vacancy leaves 2.0 electrons in the conduction band or near it. Electrons or holes crowd the band of so small a cell, and an estimate of that, 0.57 eV, has been taken off the energy. Even so, the vacancy's energy can lie 0.5 eV from a lone one's.", "A learned potential (PET-OMat) gave DFT its first guess. It also pushed the atoms around this vacancy to look for other minima, and the lowest that it reached in that way led DFT to the form that counts. Such a search can miss a still lower one. Three further starting structures for DFT had a new bond or two between the vacancy's anions, or one anion moved into the empty site. Those gave no clearly lower form. Also relaxed: the same site from a starting structure with bonded anions, 0.44 eV higher, but 0.14 eV lower without our estimates for crowded bands (its largest move is Sb's 1.87 Å, its shortest new contact is Na–Sb at 2.91 Å and its highest filled level lies about 0.2 eV above the valence band); the same site from its first guess, 1.02 eV higher (its largest move is Na's 0.39 Å).", "The remaining notes are on the crystal's structure and ground state.", "The ground state's band edges weren't searched for again with spin–orbit coupling, so its gap with that may be too wide.", "In r²SCAN+rVV10, a gap as narrow as this crystal's is often half the real one, or less."]}, "run_times": {"this_property": ["The learned potential PET-OMat, relaxations of a supercell with a vacancy (77 atoms, 1 defect position): 37 s on 16 vCPUs (AMD EPYC).", "r²SCAN+rVV10 relaxation in a fixed cell, 12 runs (9 k-points): from 57 s (77 atoms, 4 steps) to 3.4 min (77 atoms, 11 steps) on 16 vCPUs (AMD EPYC), summing to 22 min.", "r²SCAN+rVV10 single point, 21 runs (77 atoms): from 65 s (9 k-points, spin-polarised) to 6.8 min (16 k-points, spin-polarised) on 16 vCPUs (AMD EPYC), summing to 53 min.", "r²SCAN+rVV10 single point, 2 runs (26 atoms): 16 s (3×3×3 k-mesh) and 33 s (48 k-points) on 4 vCPUs (AMD EPYC).", "Together these used 20 vCPU-hours.", "Its runs, timed or not, include those on the perfect crystal, but not any shared ones behind its element's energy."]}}